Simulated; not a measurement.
{"formula": "Pd8Ge2As", "space_group": "C2/m", "property": "optical response and colour of a metal", "method": {"name": "r²SCAN", "program": "dft", "known_error": "In our tests on 21 metals, its reflectance near 633 nm missed the measured one by 4 percentage points in the median, but by 19 to 28 in copper, TiN and AuAl₂, and in an earlier test by 38 in VN."}, "notes": ["The spectrum is that of independent particles, without local fields or spin–orbit coupling. The free electrons' damping isn't calculated, but taken as 0.1 eV. The transitions between bands are smeared by 0.1 eV, and their lifetimes, which would smooth peaks and dips, are left out.", "A reflectance is a flat surface's at normal incidence, and the colour is that of its mirror reflection in daylight. They and ε are means over polarisations. The film is free-standing and has that mean ε, and the sunlight is AM1.5G. The sphere is far smaller than the wavelength, and a value for a range is a mean over photon energy.", "The lowest plasmon is taken as the first energy at which ε₁ rises through zero with an ε₂ under 2, or under 5 if that zero is sharp."], "values": {"unscreened_plasma_energy_of_free_electrons_eV": 4.6, "least_unscreened_plasma_energy_over_polarisations_eV": 3.52, "polarisation_of_plasmon_and_onset": "in the direction in which the crystal conducts best", "lowest_plasmon_eV": null, "interband_onset_eV": null, "reflectance_percent": {"450 nm": 47, "550 nm": 55, "633 nm": 54, "650 nm": 54}, "permittivity_at_633_nm": {"ε1": -1.0, "ε2": 19}, "interband_ε2": {"0.5 eV": 50, "0.75 eV": 30, "1 eV": 26, "1.25 eV": 24, "1.5 eV": 22, "2 eV": 19, "3 eV": 12, "5 eV": 6.5}, "plasmonic_quality_−ε1/ε2_at_633_nm": 0.05, "colour_CIELAB": {"L*": 78, "a*": -2, "b*": 6, "C*": 7}, "sunlight_absorbed_by_an_opaque_piece_percent": 42, "daylight_through_a_10_nm_film_percent": 25, "width_of_hyperbolic_range_eV": 0.0, "absorption_of_a_small_sphere_in_water_um2_per_um3": {"400 to 700 nm": 18, "700 to 1350 nm": 6.0}, "mean_interband_ε2_from_800_to_2500_nm": 28}, "structure": {"cell": {"a": 14.812, "b": 4.108, "c": 5.785, "beta": 108.05}, "sites": [["Pd", "4i", 0.0928, 0, 0.4501], ["Pd", "4i", 0.1658, 0, 0.9659], ["Pd", "4i", 0.2957, 0, 0.6929], ["Pd", "4i", 0.4727, 0, 0.2215], ["Ge", "4i", 0.3196, 0, 0.3014], ["As", "2a", 0, 0, 0]], "relaxed_in": "r²SCAN", "starting_structure": "a calculated one from the Alexandria database"}, "ground_state": {"method": "r²SCAN", "program": "dft", "energy_above_hull_meV_per_atom": 5, "magnetic_order": "none"}, "notes_on_the_results": {"notes": ["The free electrons' plasma energy is 4.60 eV (5.4 along b, 4.7 perpendicular to the ab plane and 3.5 along a). The plasmon is given for light polarised in the direction in which the crystal conducts best. That polarisation's ε₁ first rises through zero at 1.78 eV, but with an ε₂ of 17 that is too damped to count as a plasmon. That polarisation has no plasmon up to 24 eV.", "For light polarised in the direction in which the crystal conducts best, the ε₂ of the transitions between bands is already over 1 at 0.3 eV, the lowest energy that is looked at, so no onset is given.", "At 633 nm, by axis, ε is −4.0 + 19i at 31° from c, 0.45 + 18i along b and 0.59 + 21i at 13° from a. Depending on the polarisation, the reflectance runs from 52 to 57%, a contrast of 5 points.", "The absorption of a small sphere of it in water has no strong, clear peak between 0.5 and 5 eV, but rises to 66 μm² per μm³ by 5 eV. The sphere's plasmon needs ε₁ near −3.5 and a small ε₂.", "From 5.11 eV to 6.56 eV, ε₁ is negative for one polarisation and positive for another, and that is the widest of several such stretches. But to count as hyperbolic it has to be larger in size than ε₂ in both, and no such range is 0.05 eV wide. Within that stretch it comes nearest at 5.36 eV, where ε is −0.64 + 6.8i along b and 0.32 + 5.8i at 4° from c."]}, "run_times": {"this_property": ["r²SCAN single point with independent-particle optics (11 atoms, 405 k-points, 187 bands, k·p interpolation between the k-points): 72 s on 16 vCPUs (AMD EPYC)."]}}